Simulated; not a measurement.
{"series": "Ti–B pairs in conductors", "what_changes": "the host", "about": "These values are gathered from the members' own records, and the series may have further members that aren't given here. A pair of members is compared in the methods that have both. The methods disagree on it if two put it in opposite orders, each by more than any stated margin, and it's otherwise too close to tell if one is within that margin. Signs are counted likewise. A percentage is null where the mean size is within the margin. Agreement between methods doesn't show that they're right.", "quantities": [{"quantity": "the greatest binding energy among the forms calculated, positive where the two attract, in eV", "methods_and_checks": [{"for": ["Al, with Ti (in place of Al) and B (between the sites)"], "about": "Plane-wave PAW DFT in VASP 6.6.1, at 0 K and with no zero-point energy, in one periodic supercell of the ideal crystal. The learned potential PET-MAD proposed starts, and r²SCAN relaxed them. PBEsol and RPBE are single points on those structures, scaled to each one's own volume, and might themselves prefer others. r²SCAN is corrected to a denser k-mesh, on which the other two ran self-consistently. All three share r²SCAN's correction for elastic images. Against five measured pairs of substitutional metals in Cu and Ag, r²SCAN's mean error is 0.03 eV (29%), and it missed our mark on their differences, so close members may be out of order. It binds six measured pairs with interstitial guests in Nb and Ta 8 to 80% too weakly, which met our mark for two interstitials, and missed it for an interstitial with a substitutional guest. Compounds haven't been checked. In three tests in Al and Cu, a larger cell moved r²SCAN's values by 0.001 to 0.08 eV (2 to 60%)."}, {"for": ["Cu, with Ti (in place of Cu) and B (between the sites)", "Mo, with Ti (in place of Mo) and B (between the sites)", "Ru, with Ti (in place of Ru) and B (between the sites)"], "about": "Plane-wave PAW DFT in VASP 6.6.1, at 0 K and with no zero-point energy, in one periodic supercell of the ideal crystal. The learned potential PET-MAD proposed starts, and r²SCAN relaxed them. PBEsol and RPBE are single points on those structures, scaled to each one's own volume, and might themselves prefer others. All three share r²SCAN's corrections for a denser k-mesh and for elastic images. Against five measured pairs of substitutional metals in Cu and Ag, r²SCAN's mean error is 0.03 eV (29%), and it missed our mark on their differences, so close members may be out of order. It binds six measured pairs with interstitial guests in Nb and Ta 8 to 80% too weakly, which met our mark for two interstitials, and missed it for an interstitial with a substitutional guest. Compounds haven't been checked. In three tests in Al and Cu, a larger cell moved r²SCAN's values by 0.001 to 0.08 eV (2 to 60%)."}], "members": [{"member": "Al, with Ti (in place of Al) and B (between the sites)", "note": "r²SCAN's are 2.18 Å apart. Its own record lists doubts.", "r²SCAN": 0.313, "PBEsol": 0.297, "RPBE": 0.284}, {"member": "Cu, with Ti (in place of Cu) and B (between the sites)", "note": "r²SCAN's are 2.59 Å apart. Its own record lists doubts.", "r²SCAN": 0.267, "PBEsol": 0.242, "RPBE": 0.244}, {"member": "Mo, with Ti (in place of Mo) and B (between the sites)", "note": "r²SCAN's are 4.81 Å apart. Its own record lists doubts.", "r²SCAN": 0.098, "PBEsol": 0.084, "RPBE": 0.078}, {"member": "Ru, with Ti (in place of Ru) and B (between the sites)", "note": "r²SCAN's are 2.12 Å apart.", "r²SCAN": 0.162, "PBEsol": 0.173, "RPBE": 0.133}], "agreement": {"margin": 0.02, "all methods": {"on_each_member's_sign": {"agree": 4, "disagree": 0}, "on_each_pair's_order": {"agree": 6, "disagree": 0}}, "PBEsol against r²SCAN": {"on_each_member's_sign": {"agree": 4, "disagree": 0}, "on_each_pair's_order": {"agree": 6, "disagree": 0}, "mean_difference": -0.011, "mean_absolute_difference_as_percent_of_the_mean_size": 7.9, "mean_absolute_difference_in_changes_between_members_as_percent_of_their_mean_size": 14.7}, "RPBE against r²SCAN": {"on_each_member's_sign": {"agree": 4, "disagree": 0}, "on_each_pair's_order": {"agree": 6, "disagree": 0}, "mean_difference": -0.0253, "mean_absolute_difference_as_percent_of_the_mean_size": 12.0, "mean_absolute_difference_in_changes_between_members_as_percent_of_their_mean_size": 4.4}}}, {"quantity": "the binding energy of the closest form calculated (r²SCAN's lowest of any within 0.15 Å of the least distance), positive where the two attract, in eV", "methods_and_checks": [{"for": ["Al, with Ti (in place of Al) and B (between the sites)"], "about": "Plane-wave PAW DFT in VASP 6.6.1, at 0 K and with no zero-point energy, in one periodic supercell of the ideal crystal. The learned potential PET-MAD proposed starts, and r²SCAN relaxed them. PBEsol and RPBE are single points on those structures, scaled to each one's own volume, and might themselves prefer others. r²SCAN is corrected to a denser k-mesh, on which the other two ran self-consistently. All three share r²SCAN's correction for elastic images. Against five measured pairs of substitutional metals in Cu and Ag, r²SCAN's mean error is 0.03 eV (29%), and it missed our mark on their differences, so close members may be out of order. It binds six measured pairs with interstitial guests in Nb and Ta 8 to 80% too weakly, which met our mark for two interstitials, and missed it for an interstitial with a substitutional guest. Compounds haven't been checked. In three tests in Al and Cu, a larger cell moved r²SCAN's values by 0.001 to 0.08 eV (2 to 60%)."}, {"for": ["Cu, with Ti (in place of Cu) and B (between the sites)", "Mo, with Ti (in place of Mo) and B (between the sites)", "Ru, with Ti (in place of Ru) and B (between the sites)"], "about": "Plane-wave PAW DFT in VASP 6.6.1, at 0 K and with no zero-point energy, in one periodic supercell of the ideal crystal. The learned potential PET-MAD proposed starts, and r²SCAN relaxed them. PBEsol and RPBE are single points on those structures, scaled to each one's own volume, and might themselves prefer others. All three share r²SCAN's corrections for a denser k-mesh and for elastic images. Against five measured pairs of substitutional metals in Cu and Ag, r²SCAN's mean error is 0.03 eV (29%), and it missed our mark on their differences, so close members may be out of order. It binds six measured pairs with interstitial guests in Nb and Ta 8 to 80% too weakly, which met our mark for two interstitials, and missed it for an interstitial with a substitutional guest. Compounds haven't been checked. In three tests in Al and Cu, a larger cell moved r²SCAN's values by 0.001 to 0.08 eV (2 to 60%)."}], "members": [{"member": "Al, with Ti (in place of Al) and B (between the sites)", "note": "r²SCAN's are 2.18 Å apart. Its own record lists doubts.", "r²SCAN": 0.313, "PBEsol": 0.297, "RPBE": 0.284}, {"member": "Cu, with Ti (in place of Cu) and B (between the sites)", "note": "r²SCAN's are 2.14 Å apart. Its own record lists doubts.", "r²SCAN": 0.123, "PBEsol": 0.089, "RPBE": 0.199}, {"member": "Mo, with Ti (in place of Mo) and B (between the sites)", "note": "r²SCAN's are 1.98 Å apart. Its own record lists doubts.", "r²SCAN": 0.08, "PBEsol": 0.079, "RPBE": 0.025}, {"member": "Ru, with Ti (in place of Ru) and B (between the sites)", "note": "r²SCAN's are 2.12 Å apart.", "r²SCAN": 0.162, "PBEsol": 0.173, "RPBE": 0.133}], "agreement": {"margin": 0.02, "all methods": {"on_each_member's_sign": {"agree": 4, "disagree": 0}, "on_each_pair's_order": {"agree": 4, "disagree": 1, "too_close_to_tell": 1}}, "PBEsol against r²SCAN": {"on_each_member's_sign": {"agree": 4, "disagree": 0}, "on_each_pair's_order": {"agree": 5, "disagree": 0, "too_close_to_tell": 1}, "mean_difference": -0.01, "mean_absolute_difference_as_percent_of_the_mean_size": 9.1, "mean_absolute_difference_in_changes_between_members_as_percent_of_their_mean_size": 20.3}, "RPBE against r²SCAN": {"on_each_member's_sign": {"agree": 4, "disagree": 0}, "on_each_pair's_order": {"agree": 5, "disagree": 1}, "mean_difference": -0.00925, "mean_absolute_difference_as_percent_of_the_mean_size": 27.9, "mean_absolute_difference_in_changes_between_members_as_percent_of_their_mean_size": 53.3}}}]}